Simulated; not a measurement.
{"formula": "Tl8USe6", "space_group": "R-3", "property": "magnetic ground state among collinear orders", "method": {"name": "r²SCAN+rVV10", "program": "dft", "known_error": "On compounds of Ce, Yb and the actinides in our tests, it told rightly whether a magnet has a net moment or is an antiferromagnet in 29 of 41, and gave moments to 30 of 43 that have no magnetic order. Its competing phases and elements may have used any of our builds. Put on one zero, their energies agreed within 0.13 meV per atom in nine of ten, but about one magnetic run in fifty ended in another state."}, "notes": ["The moments are spins alone, and a site's is that within a sphere whose radius is about 0.4 of its atom's shortest bond.", "The values with spin–orbit coupling rest on a further run, with no atom moved and the spins started along c. All the others leave it out. A small change in an actinide's spin doesn't show that the coupling matters little.", "A partly filled 5f shell has several states in r²SCAN, and a calculation can end in one that is up to 0.1 eV per atom above the lowest, with another gap and another ranking of the magnetic orders.", "The moments on uranium are the spins alone, without the orbital moment, which opposes the spin and is usually as large or larger. The real moments on uranium, and their order, may be quite different, or they may vanish.", "r²SCAN puts the filled 5f levels of uranium too high and the empty ones too low, so the real gap may be much wider than r²SCAN's.", "With spin–orbit coupling a gap in r²SCAN+rVV10 is usually too narrow, so it needn't be nearer the real one than the gap without.", "The nearest spins form triangles, whose three spins can't all be opposed. So a non-collinear order, which this search leaves out, may be lower."], "caution": "Some of these results are doubtful; see the notes after them.", "values": {"magnetic_order": "antiferromagnetic", "kind_of_order_is_decided_in_this_method": true, "net_moment_μB_per_formula_unit": 0.0, "site_moments_μB": {"U": [2.03, -2.03]}, "with_spin_orbit": {"sizes_of_spin_moments_μB": {"U": 1.86}}, "without_it_on_the_same_k_points": {"sizes_of_spin_moments_μB": {"U": 2.03}}, "list_of_orders": [{"order": "the ground state's order (spins opposed in 2/3 of the U–U pairs at 7.65 Å and 1/3 at 10.34 Å)", "energy_meV_per_magnetic_atom": -1.2}, {"order": "spins opposed in 2/3 of the U–U pairs at 7.65 Å and 2/3 at 10.34 Å", "energy_meV_per_magnetic_atom": -1.2}, {"order": "spins opposed in none of the U–U pairs at 7.65 Å and all at 10.34 Å", "energy_meV_per_magnetic_atom": -0.5}, {"order": "parallel spins", "energy_meV_per_magnetic_atom": 0}]}, "structure": {"cell": {"a": 7.65, "c": 28.039}, "sites": [["Tl", "6c", 0, 0, 0.3311], ["Tl", "18f", 0.0104, 0.3503, 0.8797], ["U", "3a", 0, 0, 0], ["Se", "18f", 0.0128, 0.3038, 0.0618]], "relaxed_in": "r²SCAN+rVV10", "starting_structure": "a calculated one from the Alexandria database"}, "ground_state": {"method": "r²SCAN+rVV10", "program": "dft", "energy_above_hull_meV_per_atom": 27}, "notes_on_the_results": {"notes": ["By their coarse meshes of k-points, the list's energies can be several meV off.", "Spins are opposed in 2/3 of the U–U pairs at 7.65 Å and in 1/3 at 10.34 Å. The spins form alternating (101) layers, 6.4 Å apart. With its spins parallel, the net moment is 2.00 μB per formula unit, which counts the spin outside the spheres too. The spins lie 7.7 Å or more apart and hardly couple, so they would be paramagnetic at all but the lowest temperatures.", "This is the lowest state found from five collinear starts. The list's distances and energies, per U, are from rougher runs with fewer k-points, on the structure relaxed from parallel spins. With the full k-points, and relaxed only where that promised a gain, this state lies 1.3 meV per U below parallel spins. Relaxing this order promised next to no gain, so its structure is the one to which the parallel start relaxed. The list leaves out the state without moments, which lies at +1137.", "The ground state's band edges weren't searched for again with spin–orbit coupling, so its gap with that may be too wide."]}}